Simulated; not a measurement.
{"what": "Decomposition of WBr4 in the gas", "formula": "WBr4", "about": "The first step by which one uncharged molecule falls into two, in the gas, which competes with atomic layer deposition. Routes of several steps, chains of radicals, reactions between molecules and those on surfaces weren't searched, and any of them can be far faster. The molecule is a precursor, a co-reactant or a possible by-product of a cycle that deposits a conductor, and may never have been made. Formulas show which atoms are joined, and no multiple bonds.", "method": {"program": "The DFT code, in Gaussian basis sets, with all electrons and scalar relativity (X2C), but for the values that are marked as in plane waves.", "search": "The learned potential OrbMol-v2 searched each species' shapes, conformers and spins. It also ranked the breaking of every bond outside a ring, and the usual eliminations, in which an atom or group moves through a ring of up to six to another that then leaves. It sought the saddles of up to six with low products. DFT followed the loss of each ligand from a metal, and what the potential found likeliest of the rest. Retro-ene steps, those that break two bonds of a ring, and most within one alkyl group weren't searched.", "structures": "The lowest few forms of each low spin, and the saddles, were relaxed in PBE0-D3(BJ), which also gave the harmonic vibrations. That used x2c-TZVPPall on C and H, and the energies' basis on other atoms.", "energies": "Single points on those structures, each with a search for lower electronic states, in x2c-TZVPPall (quadruple zeta from K on) with added diffuse functions, and with no counterpoise correction. Open shells are unrestricted, and so is a singlet where that lowers it. Each species has the spin that is lowest in ωB97M-V, which is the main method, and a saddle has the molecule's. ωB97M(2) is a double hybrid, which can fail badly for a partly filled d shell.", "CCSD(T)": "On restricted Hartree–Fock orbitals, in x2c-TZVPPall, plus MP2's change on going to x2c-QZVPPall with added diffuse functions. Hf to Hg instead have cc-pwCVTZ-PP and cc-pwCVQZ-PP, with core potentials. The valence is correlated, with any shells just under it. It isn't extrapolated to a complete basis.", "plane_waves": "Four functionals that are used on metals' surfaces are shown for comparison, and enter no rate. They are PAW single points on the same structures and spins, with 10 Å or more between periodic images, and cutoffs centred on 510 or 570 eV. RPBE has no dispersion, and optB88-vdW is close kin to rev-vdW-DF2, so their agreement shows little.", "thermal_terms": "An ideal gas of rigid rotors with unscaled harmonic vibrations, in one conformer. The entropy of modes under about 100 cm⁻¹ is damped by Grimme's formula. All the methods share these terms, and the spin–orbit shift.", "charges_and_bond_orders": "Intrinsic charges come from the DFT code's own form of intrinsic atomic orbitals, and bond orders are Wiberg–Mayer indices in similar orbitals.", "rates": "A channel with a saddle has transition-state theory's rate, with no tunnelling. One without is a rough ceiling, as no path was calculated: the equilibrium constant, times the rate at which its products would rejoin at every collision of hard spheres 5 Å across. That ceiling and kT/h cap every channel. A barrier to rejoining, a change of spin or the need to line up can make the real rate lower by powers of ten. Each is then slowed to 100 Pa of N2 by Lindemann and Hinshelwood's formula, with strong collisions and harmonic states. They're forward rates alone, and an error of 10 kJ/mol changes one 8-fold at 300 °C. The shared entropies' error can be tenfold too, and isn't in the spread."}, "check_against_measurements": "On 30 measured transition metals' bond enthalpies (nearly all to F, Cl or methyl, and none of them to Zr or Hf), ωB97M-V is off by a mean of 18 kJ/mol (4.8%), and passes the marks that were set beforehand. Those had too few cases like this molecule's fastest channel to check it. Against 5 measured rates of silanes' and aluminium alkyls' eliminations at high pressure, the rates were off by a mean factor of 18.1 in ωB97M-V, 19.8 in PBE0-D3(BJ) and 86.0 in r²SCAN-D4. As free-energy barriers, in ωB97M-V, 8 differences between them of over 0.2 eV (0.68 on average) were 29% off, and 100% had the right sign. So ωB97M-V missed our pass mark (tenfold, with differences under 50% off and 85% right in sign). No transition metal's rate was checked, nor the slowing at low pressure.", "searched": {"starts_of_the_molecule": 26, "channels_ranked_by_the_learned_potential": 2, "saddles_sought": 0, "saddles_that_it_found": 0}, "channels": [{"reaction": "WBr4 → WBr3 + Br", "how": "a ligand leaves the metal", "products_less_the_molecule": {"enthalpy_at_298_K_kJ_per_mol": {"ωB97M-V": 295.6, "PBE0-D3(BJ)": 313.0, "r²SCAN-D4": 330.3, "ωB97M(2)": 317.2, "CCSD(T)": 307.7}, "agreement": "They agree on its sign, and span 35 kJ/mol, or 12% of ωB97M-V's.", "the_same_in_plane_waves": {"rev-vdW-DF2": 331.8, "r²SCAN+rVV10": 334.2, "optB88-vdW": 329.4, "RPBE": 293.8}, "spin–orbit_shift_within_those_kJ_per_mol (self-consistent two-component PBE0's)": -15.1, "PBE0-D3(BJ)_entropy_at_298_K_and_1_bar_J_per_mol_K": 141}, "ceiling_on_the_forward_rate_at_300_°C": {"log10_per_s_in_100_Pa_of_N2": {"ωB97M-V": -10.9, "PBE0-D3(BJ)": -12.3, "r²SCAN-D4": -13.7, "ωB97M(2)": -12.7, "CCSD(T)": -11.9}, "in_ωB97M-V": {"at_high_pressure": {"log10_per_s": -9.7, "Arrhenius_energy_kJ_per_mol": 297, "log10_of_the_prefactor_per_s": 17.3}, "log10_of_the_share_of_10_Pa_of_this_reactant_that_this_step_alone_would_split_at_equilibrium": -7.7}}}], "these_channels_together": {"conditions": "10 Pa of the vapour in 100 Pa of N2. In ωB97M-V at 300 °C the fastest is WBr4 → WBr3 + Br, which has only a ceiling. It's for single molecules, with no oligomer counted.", "fastest_of_them_at_300_°C": "the same in every method", "log10_of_the_ceiling_on_the_forward_rate_per_s": {"100 °C": {"ωB97M-V": -24.5, "PBE0-D3(BJ)": -26.8, "r²SCAN-D4": -29.2, "ωB97M(2)": -27.4, "CCSD(T)": -26.1}, "200 °C": {"ωB97M-V": -16.1, "PBE0-D3(BJ)": -17.9, "r²SCAN-D4": -19.7, "ωB97M(2)": -18.3, "CCSD(T)": -17.4}, "300 °C": {"ωB97M-V": -10.9, "PBE0-D3(BJ)": -12.3, "r²SCAN-D4": -13.7, "ωB97M(2)": -12.7, "CCSD(T)": -11.9}, "400 °C": {"ωB97M-V": -7.4, "PBE0-D3(BJ)": -8.6, "r²SCAN-D4": -9.7, "ωB97M(2)": -8.8, "CCSD(T)": -8.2}}, "spread_across_methods_in_powers_of_ten": {"100 °C": 4.7, "200 °C": 3.6, "300 °C": 2.8, "400 °C": 2.3}, "°C_at_which_the_ceiling_on_the_forward_rate_reaches_0.01_per_s": {"ωB97M-V": 660, "PBE0-D3(BJ)": 715, "r²SCAN-D4": 770, "ωB97M(2)": 730, "CCSD(T)": 700}, "°C_at_which_WBr4 → WBr3 + Br_alone_would_split_1%_of_10_Pa_of_its_reactant_at_equilibrium": {"ωB97M-V": 710, "PBE0-D3(BJ)": 765, "r²SCAN-D4": "over 800", "ωB97M(2)": 780, "CCSD(T)": 750}}, "species": [{"species": "WBr4", "spin_in_ωB97M-V": "triplet", "spins_relaxed_in_DFT": ["singlet", "triplet"], "other_low_spins'_electronic_energies_over_it_kJ_per_mol": {"broken-symmetry singlet": {"ωB97M-V": 29.6, "PBE0-D3(BJ)": 31.2, "r²SCAN-D4": 35.3, "ωB97M(2)": 28.0}}, "in_PBE0-D3(BJ)": {"ligands": [{"ligand": "Br", "count": 4, "distances_Å": {"W–Br": [2.378]}, "summed_bond_order": 1.06, "intrinsic_charge_e": -0.24}], "centre's_charge_e": {"intrinsic": 0.96, "Bader": 1.73}, "dipole_moment_D": 0.0, "highest_filled_level_eV": -6.43, "orbital_gap_eV": 3.37, "zero_point_energy_kJ_per_mol": 8.4, "entropy_at_298_K_J_per_mol_K": 412, "atoms_Å": "W 0.000 0.000 0.000; Br 1.990 -1.130 0.645; Br -1.720 -0.462 1.577; Br -0.674 -0.751 -2.153; Br 0.407 2.343 -0.070"}}, {"species": "WBr3", "spin_in_ωB97M-V": "quartet", "spins_relaxed_in_DFT": ["doublet", "quartet"], "other_low_spins'_electronic_energies_over_it_kJ_per_mol": {"broken-symmetry doublet": {"ωB97M-V": 52.6, "PBE0-D3(BJ)": 59.4, "r²SCAN-D4": 43.6, "ωB97M(2)": 54.6}}, "in_PBE0-D3(BJ)": {"ligands": [{"ligand": "Br", "count": 3, "distances_Å": {"W–Br": [2.38]}, "summed_bond_order": 1.03, "intrinsic_charge_e": -0.28}], "centre's_charge_e": {"intrinsic": 0.83, "Bader": 1.43}, "atoms_Å": "W 0.000 0.000 0.000; Br 1.856 0.888 -1.196; Br 0.158 -2.143 1.022; Br -2.014 1.256 0.173"}}, {"species": "Br", "spin_in_ωB97M-V": "doublet"}], "relaxed_again_in_plane_waves": {"method": "From the same search, relaxed in rev-vdW-DF2 with the spin held, and with vibrations by finite differences. Its entropy is harmonic, at 1 bar, with softer modes raised to 50 cm⁻¹.", "species": [{"species": "WBr4", "in_rev-vdW-DF2": {"spin": "triplet", "entropy_at_298_K_J_per_mol_K": 435, "wavenumbers_cm⁻¹_(imaginary_as_negative)": "49 49 60 60 60 238 275 275 275"}, "other_low_spins'_electronic_energies_over_it_kJ_per_mol": {"singlet": {"rev-vdW-DF2": 25.1, "r²SCAN+rVV10": 36.4, "optB88-vdW": 25.2, "RPBE": 28.5}}, "the_singlet_was_relaxed_as_a_closed_shell_and_its_energy_has_opposed_spins_in": ["rev-vdW-DF2", "r²SCAN+rVV10", "optB88-vdW", "RPBE"]}]}, "run_times": ["search over shapes, conformers and spins, with the learned potential OrbMol-v2, 2 runs (4 to 5 atoms): 27 to 36 s each on 4 vCPUs (AMD EPYC).", "rev-vdW-DF2 relaxations and vibrations in plane waves, in the DFT code (5 atoms): 1,529 s on 8 vCPUs (AMD EPYC).", "single points in four functionals in plane waves, in the DFT code, 6 runs (1 to 5 atoms): 60 to 346 s each on 8 vCPUs (AMD EPYC, Intel Xeon).", "PBE0-D3(BJ) relaxations and vibrations, in the DFT code (5 atoms): 3,750 s on 8 vCPUs (AMD EPYC).", "single points in four functionals, with PBE0's charges and bond orders, in the DFT code, 2 runs (5 atoms): 227 to 461 s each on 8 vCPUs (AMD EPYC).", "survey of the ways to fall apart, with the learned potential OrbMol-v2 (5 atoms): 29 s on 4 vCPUs (Intel Xeon).", "PBE0 single points without and with spin–orbit coupling, in the DFT code, 3 runs (2 to 5 atoms): 3 to 206 s each on 4 vCPUs (AMD EPYC).", "CCSD(T) in a triple-zeta basis, and MP2 in a quadruple-zeta one, in the DFT code, in which at least one calculation stopped for want of memory (5 atoms): 318 s on 16 vCPUs (AMD EPYC).", "CCSD(T) in a triple-zeta basis, and MP2 in a quadruple-zeta one, in the DFT code (5 atoms): 694 s on 32 vCPUs (AMD EPYC).", "PBE0-D3(BJ) relaxations and vibrations, in the DFT code, 2 runs (1 to 4 atoms): 6 to 8,547 s each on 4 vCPUs (AMD EPYC).", "single points in four functionals, with PBE0's charges and bond orders, in the DFT code, 3 runs (1 to 4 atoms): 5 to 476 s each on 4 vCPUs (AMD EPYC).", "CCSD(T) in a triple-zeta basis, and MP2 in a quadruple-zeta one, in the DFT code (4 atoms): 451 s on 16 vCPUs (AMD EPYC).", "CCSD(T) in a triple-zeta basis, and MP2 in a quadruple-zeta one, in the DFT code (1 atoms): 4 s on 4 vCPUs (AMD EPYC)."]}